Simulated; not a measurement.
{"fragment": "H", "formula": "H", "face": "C49-TiSi₂(021)", "about": "Part of a network of reactions for the thermal atomic layer deposition of TiSi2 on itself. The slab was cut from the crystal at rev-vdW-DF2's lattice (a = 3.537, b = 13.585, c = 3.572 Å), and is 8.6 Å thick, with its lowest 56% of atoms held and Si outermost. In rev-vdW-DF2 it had the lowest surface energy, by only 0.1%, of 34 endings of 9 low-index faces that aren't polar, each in its smallest cell, at chemical potentials midway between those of the film's equilibria with its two neighbouring solids. In rev-vdW-DF2's tests of this slab with Cl, CO and an adatom, a finer k-mesh than the energies' moved an energy of adsorption by up to 0.010 eV (0.7%), a wider cell (where the site was the same) by 0.01 eV (0.8%), and more held layers by 0.04 eV (3.3%), where the percentages are of those energies' mean size. By rev-vdW-DF2's static energies this ending would take up more Si even at the film's Si-poor limit, so a lone fragment here binds to a face that would probably be partly covered. The solid TiSi2 of a cycle's reactions is the usual form, against which this one's static energy is -0.015 eV an atom in rev-vdW-DF2. The film is taken to be this form of the crystal, though it may grow in another, or be amorphous.", "method": "Plane-wave PAW DFT. rev-vdW-DF2 made the structures and vibrations, from starts that learned potentials proposed, and r²SCAN+rVV10, optB88-vdW and RPBE are single points on those structures. optB88-vdW is close kin to rev-vdW-DF2, so their agreement shows little, and RPBE has no dispersion, so it binds large fragments too weakly. A star marks what is adsorbed. Each fragment is alone in its cell on a clean face, where a film that grows is crowded and rough. Energies are electronic, with no zero-point energy unless they say so. The slab is Ti30Si60, with its lowest 50 atoms held, in a cell of 1.36 nm² by 22.5 Å, with a dipole correction. Its k-mesh is 2×2 shifted for structures and 3×3 for energies, which are extrapolated from a Gaussian smearing of 0.2 eV. Each energy had a search for lower electronic states. rev-vdW-DF2's also tested for a magnet, and the other methods have spin only where it found one. Free molecules and solids were relaxed in rev-vdW-DF2 too, in cells and meshes of their own, and each method has one cutoff for them and the slab. Atoms count as bonded within 1.22 times the sum of their covalent radii plus 0.1 Å, and hollows of different stacking aren't told apart. Wavenumbers are with the slab held still, so by the reduced mass the stretch of a bond to one of its atoms is too low, by up to about half where that atom is much the lighter.", "search": "The learned potential PET-MAD relaxed 32 starts, which were made by docking it at random sites. Another learned potential relaxed 48 more starts. DFT relaxed 2 of the proposed structures.", "known_errors": ["Against 9 binding energies of H, O and small molecules on Ru, Rh and Ir, derived from measurements, the mean absolute error was 0.33 eV (29% of the mean size) in rev-vdW-DF2, 0.49 (43%) in r²SCAN+rVV10, 0.33 (29%) in optB88-vdW and 0.29 (25%) in RPBE. In rev-vdW-DF2, all of them were too strong. RPBE's error is mostly that of NH₃ and two alkanes, which it binds too weakly or not at all. In rev-vdW-DF2, 7 differences between them of over 0.2 eV (0.61 on average) were 25% off, and 100% had the right sign. So rev-vdW-DF2 missed our pass mark (0.2 eV and 25%, with differences under 50% off and 85% right in sign). Trends between faces are barely tested. No measured case had a halogen, a precursor or a large ligand, or was on Mo or a compound.", "A random 75 early fragments were searched again, about three times as hard and from another seed. In rev-vdW-DF2 that found a state over 0.1 eV lower (3% of a mean formation energy) in 6 of them, by at most 0.8 eV. The larger ones among them had had about 50 to 65 starts on PET-MAD, where later ones have 112."], "formation_energy_eV": {"reaction": "0.5 H2(g) → H*", "rev-vdW-DF2": -0.41, "r²SCAN+rVV10": -0.52, "optB88-vdW": -0.39, "RPBE": -0.28, "range": "0.24 eV, 60% of their mean size (0.13 eV without RPBE)", "signs": "agree"}, "in_rev-vdW-DF2": {"bonded": "H to 1 Si", "bonds_to_the_slab_Å": {"H1–Si(s)": [1.56]}, "bader_charge_e": -0.62, "work_function_eV": {"clean": 4.95, "with_it": 4.88}, "largest_move_of_a_slab_atom_Å": 0.2, "wavenumbers_cm-1": "554 574 1723", "poses_and_their_eV_above_it_on_the_structures_mesh": [["H to 1 Si", 0.0], ["H to 1 Si", 0.3]], "structure_Å": "H1 0.00 0.00 0.57; Si(s) -0.78 -0.90 -0.45"}, "run_times": ["a search for a fragment's poses with the learned potential PET-MAD (91 atoms): 46 s on 16 vCPUs (AMD EPYC).", "relaxations with a learned potential, and not DFT (91 atoms): 4 s on one shared H100.", "rev-vdW-DF2 relaxation of a slab, 3 runs (90 to 91 atoms): 49 to 139 s each on 16 vCPUs (AMD EPYC, Intel Xeon).", "rev-vdW-DF2 single point on a slab, with a search for lower electronic states, 3 runs (90 to 91 atoms): 19 to 410 s each on 16 vCPUs (AMD EPYC, Intel Xeon).", "r²SCAN+rVV10 single point on a slab, with a search for lower electronic states, 2 runs (90 to 91 atoms): 101 to 239 s each on 16 vCPUs (AMD EPYC, Intel Xeon).", "optB88-vdW single point on a slab, with a search for lower electronic states, 2 runs (90 to 91 atoms): 46 to 56 s each on 16 vCPUs (AMD EPYC, Intel Xeon).", "RPBE single point on a slab, with a search for lower electronic states, 2 runs (90 to 91 atoms): 40 to 59 s each on 16 vCPUs (AMD EPYC, Intel Xeon).", "rev-vdW-DF2 force constants of an adsorbate by finite differences in the DFT code (91 atoms): 76 s on 16 vCPUs (AMD EPYC)."]}